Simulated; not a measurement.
{"formula": "Y2Nb2GeSi", "space_group": "P4mm", "property": "relaxed structure and formation energy", "method": {"name": "r²SCAN", "program": "dft", "known_error": "On alloys and other crystals with few anions or none in our tests, it missed measured formation enthalpies by 0.05 eV per atom and volumes by 1.5% on average. Its competing phases and elements may have used any of our builds. Put on one zero, their energies agreed within 0.13 meV per atom in nine of ten, but about one magnetic run in fifty ended in another state."}, "notes": ["A learned potential took the relaxation's first steps, and DFT finished it. No distortion of lower symmetry was looked for, except any that an order of spins or orbitals brings, so the crystal may be unstable against one.", "The hull is built from a list of measured and predicted phases of these elements, in the same method. Most of those were relaxed by a learned potential and then loosely by DFT, which in a few left the potential's cell as it was.", "In our tests the cohesive energies of 22 transition metals missed by 0.4 eV per atom on average, and a compound carries its elements' errors in proportion.", "The states at the Fermi level are averaged over about 0.1 eV.", "A label such as Y1 counts that element's sites, in the structure's order.", "Our list of phases has no other structure of this formula, so none was compared.", "r²SCAN can give a metal moments that are too large, or that the real one lacks, and can choose the wrong order."], "structure": {"cell": {"a": 4.006, "c": 7.868}, "sites": [["Y", "1a", 0, 0, 0], ["Y", "1b", 0.5, 0.5, 0.2937], ["Nb", "2c", 0.5, 0, 0.6511], ["Ge", "1a", 0, 0, 0.407], ["Si", "1b", 0.5, 0.5, 0.8848]], "relaxed_in": "r²SCAN", "before_relaxation": {"source": "a calculated one from the Open Quantum Materials Database", "space_group": "P4mm", "cell": {"a": 4.019, "c": 7.847}, "sites": [["Y", "1a", 0, 0, 0], ["Y", "1b", 0.5, 0.5, 0.2942], ["Nb", "2c", 0.5, 0, 0.6513], ["Ge", "1a", 0, 0, 0.4053], ["Si", "1b", 0.5, 0.5, 0.8867]]}}, "values": {"formation_energy_eV_per_atom": -0.737, "energy_above_hull_meV_per_atom": 13, "cohesive_energy_eV_per_atom": 5.68, "band_gap_eV": 0.0, "states_at_fermi_level_per_eV_per_atom": 0.33, "unenhanced_sommerfeld_coefficient_mJ_per_K2_per_mol_of_atoms": 0.79, "density_g_per_cm3": 6.11, "volume_Å3_per_atom": 21.04, "magnetic_order": "ferromagnetic", "kind_of_order_is_decided_in_this_method": true, "net_moment_μB_per_formula_unit": 1.36, "dimensions_of_bonding": 3, "is_polar": true, "nearest_neighbours_Å": {"Nb–Si": 2.72, "Nb–Ge": 2.77, "Y–Ge": 2.97, "Y–Si": 2.97}, "neighbours": {"Y1": "4 Si at 2.97 Å, 1 Ge at 3.20 Å, 4 Nb at 3.40 Å and 4 Y at 3.66 Å", "Y2": "4 Ge at 2.97 Å, 1 Si at 3.22 Å, 4 Nb at 3.45 Å and 4 Y at 3.66 Å", "Nb": "2 Si at 2.72 Å, 2 Ge at 2.77 Å, 4 Nb at 2.83 Å and 4 Y (2 at 3.40 and 2 at 3.45 Å)", "Ge": "4 Nb at 2.77 Å and 5 Y (4 at 2.97 and 1 at 3.20 Å)", "Si": "4 Nb at 2.72 Å and 5 Y (4 at 2.97 and 1 at 3.22 Å)"}, "lowest_mixture_of_other_formulas": [{"formula": "Y5Ge3", "space_group": "P6_3/mcm", "share_of_atoms": 0.444, "formation_energy_eV_per_atom": -0.927, "structure_is_from": "the Materials Project"}, {"formula": "Nb5Si3", "space_group": "I4/mcm", "share_of_atoms": 0.296, "formation_energy_eV_per_atom": -0.738, "structure_is_from": "the Materials Project"}, {"formula": "YNbSi", "space_group": "P4/nmm", "share_of_atoms": 0.167, "formation_energy_eV_per_atom": -0.718, "structure_is_from": "OQMD"}, {"formula": "Nb", "share_of_atoms": 0.093}], "energy_above_that_mixture_meV_per_atom": 13}, "notes_on_the_results": {"notes": ["The formation energy is relative to hcp Y (ferromagnetic in r²SCAN, unlike the real metal; the moments lower that metal by about 40 meV per Y atom), bcc Nb, diamond Ge and diamond Si."]}, "run_times": {"relaxation_and_ground_state": ["The learned potential PET-MAD, first guess at the structure, which DFT may not use (6 atoms): 9 s on 4 vCPUs (Intel Xeon).", "r²SCAN single point, 9 runs: from 9 s (6 atoms, 64 k-points, spin-polarised) to 39 s (12 atoms, 196 k-points, spin-polarised, light settings) on 4 vCPUs (AMD EPYC), summing to 3.2 min.", "r²SCAN single point, 4 runs (spin-polarised): from 14 s (12 atoms, 392 k-points) to 27 s (24 atoms, 96 k-points, light settings) on 16 vCPUs (AMD EPYC), summing to 78 s.", "r²SCAN relaxation (6 atoms, 294 k-points, spin-polarised, 6 steps): 11 s on 16 vCPUs (AMD EPYC).", "r²SCAN single point with band energies (6 atoms, 784 k-points, bands at 160 k-points, spin-polarised): 17 s on 16 vCPUs (AMD EPYC).", "Together these used 42 vCPU-minutes."]}}